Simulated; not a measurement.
{"formula": "Mg2Ag4Zn", "space_group": "Cmmm", "property": "Bader charges", "method": {"name": "r²SCAN, with Bader's analysis of the density", "program": "our DFT code", "known_error": "In our tests on over 100 crystals, our DFT code's and VASP's mean charges of an element differed by 0.01 e in the median, and by about 0.3 e at most, in perchlorates, where our DFT code's match a calculation with all the electrons."}, "notes": ["Sites are numbered by element in the order of the structure's list, and are given only where an element's atoms differ by 0.05 e or more.", "A Bader charge is not an oxidation state: in a salt it's usually smaller, and in an alloy it also counts how the atoms share the space.", "Our own script averages the atoms' charges, and gives any maximum of the density on a bond between two like atoms of a non-metal or metalloid to those atoms.", "Electrons between the atoms, as in an electride, count as an atom's unless the density has a maximum there."], "structure": {"cell": {"a": 7.654, "b": 8.088, "c": 4.183}, "sites": [["Mg", "4g", 0.2044, 0, 0], ["Ag", "4f", 0.25, 0.25, 0.5], ["Ag", "4i", 0, 0.2898, 0], ["Zn", "2c", 0.5, 0, 0.5]], "relaxed_in": "r²SCAN", "starting_structure": "a calculated one from the Alexandria database"}, "values": {"mean_charges_e": {"Mg": 1.52, "Ag": -0.75, "Zn": -0.02}, "charges_of_unlike_sites_e": {"Ag1": -0.6, "Ag2": -0.91}, "mean_basin_volumes_Å3": {"Mg": 7.2, "Ag": 24.8, "Zn": 15.8}}, "ground_state": {"method": "r²SCAN", "program": "our DFT code", "energy_above_hull_meV_per_atom": 97, "magnetic_order": "none"}, "run_times": {"this_property": ["Our DFT code, r²SCAN single point with Bader charges (7 atoms, 686 k-points): 31 s on 4 vCPUs (Intel Xeon)."]}}